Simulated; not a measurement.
{"formula": "CrTa2O5N", "space_group": "Cm", "property": "refractive index and optical absorption", "method": {"name": "r²SCAN+U by independent particles, moved to HSE06's gap, without excitons, local fields, phonons or spin–orbit coupling", "program": "dft", "known_error": "We have no test on magnets, and in our tests on 54 other crystals with direct gaps over 1.2 eV, it missed the refractive index measured below the gap by 3% on average."}, "notes": ["In a magnet one shift for all transitions is crude, and those within an ion's own shell, which colour many such crystals, are missing.", "The onsets share the error of HSE06's gap. In our tests on 44 magnetic insulators of 3d metals, HSE06 missed the measured gap, mostly an edge of absorption, by 0.7 eV on average, and was usually too wide.", "The remaining notes are on the crystal's structure and ground state.", "In our tests on oxides, the gap in r²SCAN with a U missed measured ones by 0.5 eV on average, and was about as often too wide as too narrow.", "r²SCAN+U can choose the wrong magnetic order, or give one to a crystal that really has none."], "caution": "The crystal's structure or ground state is in some doubt; see the notes after the results.", "structure": {"cell": {"a": 6.648, "b": 6.651, "c": 9.15, "beta": 90.41}, "sites": [["Cr", "2a", 0, 0, 0], ["Cr", "2a", 0.498, 0, 0.4989], ["Ta", "2a", 0.0062, 0, 0.3319], ["Ta", "2a", 0.5109, 0, 0.1547], ["Ta", "2a", 0.5158, 0, 0.8247], ["Ta", "2a", 0.9901, 0, 0.6692], ["O", "2a", 0.2983, 0, 0.3325], ["O", "2a", 0.3026, 0, 0.6658], ["O", "2a", 0.3028, 0, 0.0028], ["O", "2a", 0.6952, 0, 0.3315], ["O", "4b", 0.0006, 0.1944, 0.4976], ["O", "4b", 0.0043, 0.195, 0.8317], ["O", "4b", 0.4984, 0.3045, 0.17], ["N", "2a", 0.699, 0, 0.0002], ["N", "2a", 0.6985, 0, 0.663]], "relaxed_in": "r²SCAN+U (U = 1 eV on Cr)", "starting_structure": "a calculated one from the Alexandria database"}, "values": {"refractive_index_at_long_wavelengths": 2.38, "electronic_permittivity": 5.64, "refractive_index_at_589_nm": 2.48, "refractive_index_at_589_nm_by_polarisation": {"along b": 2.26, "at 30° from a": 2.55, "at 30° from c": 2.61}, "birefringence_at_long_wavelengths": 0.298, "birefringence_at_589_nm": 0.346, "abbe_number": 18, "onset_of_direct_absorption_at_1_per_μm_eV": 3.57, "onset_above_band_gap_eV": 0.36, "onset_of_direct_absorption_at_10_per_μm_eV": 3.91, "direct_absorption_at_589_nm_per_μm": 0, "efficiency_of_an_ideal_solar_cell_0.5_μm_thick_by_direct_absorption_percent": 1.2}, "ground_state": {"method": "r²SCAN+U", "program": "dft", "energy_above_hull_meV_per_atom": 50, "magnetic_order": "antiferromagnetic"}, "notes_on_the_results": {"notes": ["Every transition is moved up by 1.03 eV, which makes the least direct gap 3.21 eV, as in HSE06. That is also its band gap.", "The transition across r²SCAN+U's least direct gap is forbidden or nearly so: its Kane energy 2|p|²/m is under 0.01 eV. The first transition at that point whose mean Kane energy is 1 eV or more lies 1.49 eV higher.", "Direct absorption that is under 1 per μm, but can still matter in a thick piece, begins at the least direct gap of 3.21 eV.", "Some polarisation reaches 1 per μm at 3.49 eV, and at 3.64 eV all of them do, a spread of 0.15 eV. The first polarisation lies at 31° from c and the last at 10° from b, 73° apart.", "Up to 10 eV, the mean ε₂, smoothed by 0.1 eV, has a peak of 7.4 at 6.5 eV.", "The remaining notes are on the crystal's structure and ground state.", "Another structure of this formula, one from the Materials Project in space group Pmn2_1, lies 9 meV per atom below the crystal.", "In rougher runs, whose k-points may differ, another magnetic order lies only 1.1 meV per Cr above the one that is given, and has a gap in r²SCAN+U that is about 0.3 eV narrower."]}, "run_times": {"this_property": ["HSE06 single point with band energies (36 atoms, 20 k-points, bands at 7 k-points, spin-polarised): 4.8 min on 16 vCPUs (Intel Xeon).", "r²SCAN+U single point with independent-particle optics (36 atoms, 120 k-points, 304 bands, k·p interpolation between the k-points, spin-polarised): 10 min on 16 vCPUs (Intel Xeon).", "r²SCAN+U single point with independent-particle optics (36 atoms, 120 k-points, 1 k-point for the optics, 109 empty bands, spin-polarised): 2.3 min on 16 vCPUs (AMD EPYC).", "Together these used 4.6 vCPU-hours."]}}